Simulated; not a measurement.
{"formula": "CsPuO2(CO3)", "space_group": "P6_3/mmc", "property": "band gap", "method": {"name": "HSE06, without phonons or spin–orbit coupling", "program": "dft", "known_error": "We have no test on such magnets, and in our tests on four magnetic dioxides of actinides HSE06 missed the measured gap by 0.3 eV on average."}, "notes": ["Whether the gap is direct is judged in the zone of the magnetic cell, which is twice as large as the crystal's primitive cell and folds its bands.", "Spin–orbit coupling, which is left out, splits a partly filled f shell, and may change this gap markedly.", "The remaining notes are on the crystal's structure and ground state.", "A partly filled 5f shell has several states in r²SCAN, and a calculation can end in one that is up to 0.1 eV per atom above the lowest, with another gap and another ranking of the magnetic orders.", "r²SCAN puts the filled 5f levels of plutonium too high and the empty ones too low, so the real gap may be much wider than r²SCAN's, as it was by 1.5 to 2 eV in our tests of three dioxides.", "r²SCAN can choose the wrong magnetic order, or give one to a crystal that really has none."], "caution": "The crystal's structure or ground state is in some doubt; see the notes after the results.", "structure": {"cell": {"a": 5.115, "c": 11.994}, "sites": [["Cs", "2a", 0, 0, 0], ["Pu", "2c", "1/3", "2/3", 0.25], ["C", "2d", "1/3", "2/3", 0.75], ["O", "4f", "1/3", "2/3", 0.0997], ["O", "6h", 0.8116, 0.6232, 0.25]], "relaxed_in": "r²SCAN", "starting_structure": "a calculated one, made by putting other elements into a structure from the Materials Project or the Crystallography Open Database and relaxing it with the learned potential PET-OMat"}, "values": {"band_gap_eV": 4.53, "gap_type": "indirect", "least_direct_gap_eV": 4.62, "band_gap_with_spin_orbit_eV": null}, "ground_state": {"method": "r²SCAN", "program": "dft", "energy_above_hull_meV_per_atom": 0, "band_gap_eV": 2.12, "band_gap_with_spin_orbit_eV": 1.74, "magnetic_order": "antiferromagnetic"}, "notes_on_the_results": {"notes": ["HSE06 with spin–orbit coupling isn't set up here for magnets. The change that the coupling makes in r²SCAN would leave a gap of 4.15 eV, but what it does to this partly filled shell there needn't hold in HSE06.", "The remaining notes are on the crystal's structure and ground state.", "The ground state's moments on plutonium are the spins alone, without the orbital moments that spin–orbit coupling brings. The real moments on plutonium, and their order, may be quite different, or they may vanish."]}, "run_times": {"this_property": ["HSE06 single point with band energies, 2 runs (32 atoms, 16 k-points, bands at 4 k-points, spin-polarised): 6.0 to 6.7 min each on 32 vCPUs (Intel Xeon).", "PBEsol+U single point, 2 runs (32 atoms, 6 k-points, spin-polarised): 19 to 21 s each on 4 vCPUs (Intel Xeon).", "PBEsol+U search for the lowest filling of the orbitals (32 atoms, 6 k-points, spin-polarised, light settings): 75 s on 4 vCPUs (Intel Xeon).", "Together these used 6.9 vCPU-hours."]}}